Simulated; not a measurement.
{"formula": "Li4PdCrO6", "space_group": "C2", "property": "magnetocrystalline anisotropy and orbital moments", "method": {"name": "r²SCAN with spin–orbit coupling, in the projected form, by second variation", "program": "dft", "known_error": "Our tests hardly cover such a crystal, and so don't give its error. r²SCAN has no unique form for spins that can tilt. On 60 random magnets with small cells, in the DFT code but with older PAW data and coarser k-meshes, the spin–orbit part in its multicollinear form, which we trust less, differed from the projected form's by a median of 21%, and had the other sign for 6. In the projected form, second variation came within 10% of self-consistent runs for 56 of the 58 of those that had both."}, "notes": ["These values belong to the calculated collinear order, which may well not be the real one, and another order would have others.", "The anisotropy field is 2K/M, the magnetic hardness is √(K/μ₀M²), and the bound on the energy product is for a coercivity as large as that field.", "The anisotropy is for 0 K, and includes the dipolar energy. We haven't tested the orbital moments against measurements.", "An element's sites are numbered as they come in the structure.", "The remaining notes are on the crystal's structure and ground state.", "r²SCAN can choose the wrong magnetic order, or give one to a crystal that really has none."], "caution": "Some of these results are doubtful; see the notes after them.", "structure": {"cell": {"a": 5.025, "b": 8.718, "c": 5.045, "beta": 109.19}, "sites": [["Li", "2a", 0, 0, 0], ["Li", "2a", 0, 0.3261, 0], ["Li", "2a", 0, 0.6731, 0], ["Li", "2b", 0, 0.1697, 0.5], ["Pd", "2b", 0, 0.8336, 0.5], ["Cr", "2b", 0, 0.5023, 0.5], ["O", "4c", 0.2255, 0.6608, 0.7312], ["O", "4c", 0.2327, 0.4905, 0.2725], ["O", "4c", 0.2451, 0.3445, 0.7328]], "relaxed_in": "r²SCAN", "starting_structure": "a calculated one from the Open Quantum Materials Database"}, "values": {"anisotropy_constant_MJ_per_m3": 0.22, "anisotropy_energy_meV_per_magnetic_atom": 0.14, "easy_axis": "[1 0 −0.57]", "hard_axis": "b", "direction_is_clear_of_the_known_error": null, "anisotropy_field_T": 2.5, "magnetic_hardness_parameter": 2.36, "bound_on_the_energy_product_kJ_per_m3": 10, "spin_magnetisation_T": 0.22, "orbital_moments_μB": {"spins along [1 0 −0.57]": {"Pd": 0.001, "Cr": -0.051, "O2": 0.003}, "spins along [0.76 0 1]": {"Pd": 0.004, "Cr": -0.041, "O2": 0.0}}}, "ground_state": {"method": "r²SCAN", "program": "dft", "energy_above_hull_meV_per_atom": 50, "magnetic_order": "ferromagnetic", "kind_of_order_is_decided_in_this_method": false}, "notes_on_the_results": {"notes": ["These values may be far off, even in sign, since it is an insulator whose Cr has 2 of one spin's d orbitals, and none of the other's, over 80% full.", "Spin–orbit coupling is added to the collinear state by second variation. In r²SCAN the spin moments within atomic spheres are Cr 1.66, O2 −0.03 μB. Without spin–orbit coupling, and on a rough k-mesh, the gap is about 0.5 eV.", "The easiest direction comes out as [1 0 −0.57]. Spins along [0.76 0 1] cost 0.145 meV per magnetic atom more, and along b, the hardest, 0.558. The barrier between the first two is K = 0.222 MJ/m³, to within about 0.008 from the k-points and their smearing. In our tests on insulators semilocal functionals have missed by as much as this K, so which direction is easiest is in some doubt.", "In meV per magnetic atom, the energy along [0.76 0 1] less that along [1 0 −0.57] is made of +0.146 from spin–orbit coupling in second variation and −0.002 from the dipolar fields between the atoms (without a sample's shape). Half the change in each element's spin–orbit energy is Li +0.000, Pd +0.066, Cr +0.061, O +0.015. That splits what two elements cause together equally between them, and would add up to the first part if second order were exact.", "Orbital moments are means over a site's atoms, projected on orthogonalised (Löwdin) atomic orbitals, in second variation, and positive where parallel to the atom's spin.", "The dipolar part is summed over the spin density of the run without spin–orbit coupling. It leaves out each atom's field on itself, taking an atom to be all the points that lie nearest to it. With touching spheres as the atoms, it would be −0.005 meV per magnetic atom, in place of −0.002.", "In its projected form, r²SCAN sees the spin density only along the direction that is being tested, so a tilt of the spins away from that direction has no exchange field.", "The finest k-mesh has 1,080 points, with a smearing of 0.05 eV. The directions are compared by their free energies at that smearing. The PAW data and the cutoff, of 594 eV, are the defaults of the DFT code.", "The remaining notes are on the crystal's structure and ground state.", "The magnetic order is undecided, since the lowest states are too close to rank with confidence.", "The gap depends on the order: in r²SCAN and on the same k-points, another state, with opposed spins and no net moment, has a gap that is 0.09 eV wider.", "Without a U, the gap in r²SCAN of a compound with moments on an open d shell can be several times too narrow."]}, "run_times": {"this_property": ["r²SCAN single point (12 atoms, 135 k-points, spin-polarised): 24 s on 4 vCPUs (Intel Xeon).", "NumPy and SciPy, dipolar sum over the spin density: 6 s on 4 vCPUs (Intel Xeon).", "r²SCAN single point with force-theorem magnetic anisotropy, continued from the converged state (12 atoms, 135 k-points, 1,080-point k-mesh for the non-self-consistent bands, spin-polarised): 3.1 min on 4 vCPUs (Intel Xeon).", "Together these used 15 vCPU-minutes."]}}